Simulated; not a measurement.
{"formula": "YAu3", "space_group": "Pm-3n", "property": "electric field gradients and quadrupole couplings", "method": {"name": "r²SCAN", "program": "dft", "known_error": "These runs use's own PAW data, which differ from the ground state's."}, "notes": ["The gradients are for atoms at rest. Vzz is the tensor's principal value of largest size. A coupling is the size of eQVzz/h, for the isotope's tabulated quadrupole moment Q (Stone, IAEA, INDC(NDS)-0833, 2021).", "Spin–orbit coupling is left out, which can move the gradients at and beside Au. In our tests it moved some heavy elements' by next to nothing, and Bi's in Bi₂Se₃ by over half."], "structure": {"cell": {"a": 5.427}, "sites": [["Y", "2a", 0, 0, 0], ["Au", "6c", 0.25, 0, 0.5]], "relaxed_in": "r²SCAN", "starting_structure": "a calculated one from the Alexandria database"}, "values": {"sites": {"Y": {"Vzz_1e21_V_per_m2": 0.0}, "Au": {"Vzz_1e21_V_per_m2": -24.6, "asymmetry": 0.0, "Vzz_axis": "along ⟨100⟩ (towards a neighbouring Au)", "isotope": "197Au", "quadrupole_coupling_size_MHz": 326, "highest_NQR_line_MHz": 163}}}, "ground_state": {"method": "r²SCAN", "program": "dft", "energy_above_hull_meV_per_atom": 23, "magnetic_order": "none"}, "notes_on_the_results": {"notes": ["Among the atoms of Au, Vzz lies along 3 different directions.", "By Löwdin's projections in the DFT code, Au's d orbitals hold 9.66 electrons, and dxy + dx²−y² − (dxz + dyz)/2 − dz² is +0.04, with z along the axis of Vzz. These counts move charge from anions to cations, so they compare only between sites with like neighbours, and to about 0.03 electron. A positive imbalance makes Vzz more positive, but uneven p orbitals, which aren't counted, often outweigh it.", "The gradient at Au is less sure than the known error says. Those of linear gold(I) were 11 to 38% too small, and those of square-planar gold(III) up to 1.9 mm/s off, most of all where the measured one is near zero.", "The remaining notes are on the crystal's structure and ground state.", "The crystal lies 23 meV per atom above another structure of this formula, one from the Materials Project in space group Pmmn."]}, "run_times": {"this_property": ["r²SCAN single point with electric field gradients (8 atoms, 2,916 k-points): 41 s on 4 vCPUs (Intel Xeon).", "r²SCAN single point with electric field gradients on a coarser k-mesh as a check (8 atoms, 1,372 k-points): 22 s on 4 vCPUs (Intel Xeon).", "r²SCAN single point (8 atoms, 9×9×9 k-mesh): 17 s on 4 vCPUs (Intel Xeon).", "Together these used 5.3 vCPU-minutes."]}}